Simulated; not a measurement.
{"formula": "NiRh4Pd", "space_group": "P4/mmm", "property": "optical response and colour of a metal", "method": {"name": "r²SCAN", "program": "dft", "known_error": "In our tests on 21 metals, its reflectance near 633 nm missed the measured one by 4 percentage points in the median, but by 19 to 28 in copper, TiN and AuAl₂, and in an earlier test by 38 in VN."}, "notes": ["The spectrum is that of independent particles, without local fields or spin–orbit coupling. The free electrons' damping isn't calculated, but taken as 0.1 eV. The transitions between bands are smeared by 0.1 eV, and their lifetimes, which would smooth peaks and dips, are left out.", "A reflectance is a flat surface's at normal incidence, and the colour is that of its mirror reflection in daylight. They and ε are means over polarisations. The film is free-standing and has that mean ε, and the sunlight is AM1.5G. The sphere is far smaller than the wavelength, and a value for a range is a mean over photon energy.", "These are the figures of the magnetic order that is given, and can change much with that order. The plasma energy and colour can be far off if the moments are false.", "The lowest plasmon is taken as the first energy at which ε₁ rises through zero with an ε₂ under 2, or under 5 if that zero is sharp. The strongest peak of energy loss can lie far higher. Over 8 eV ε₁ often grazes zero, so the plasmon can be many eV wide, and another zero could have counted. Its energy hasn't been tested against measurement.", "The remaining notes are on the crystal's structure and ground state.", "r²SCAN can give a metal moments that are too large, or that the real one lacks, and can choose the wrong order."], "caution": "The crystal's structure or ground state is in some doubt; see the notes after the results.", "values": {"unscreened_plasma_energy_of_free_electrons_eV": 6.52, "least_unscreened_plasma_energy_over_polarisations_eV": 5.72, "polarisation_of_plasmon_and_onset": "across c", "lowest_plasmon_eV": 8.58, "interband_onset_eV": null, "reflectance_percent": {"450 nm": 74, "550 nm": 77, "633 nm": 78, "650 nm": 79}, "permittivity_at_633_nm": {"ε1": -27, "ε2": 28}, "interband_ε2": {"0.5 eV": 200, "0.75 eV": 109, "1 eV": 74, "1.25 eV": 54, "1.5 eV": 42, "2 eV": 27, "3 eV": 15, "5 eV": 4.4}, "plasmonic_quality_−ε1/ε2_at_633_nm": 0.97, "colour_CIELAB": {"L*": 90, "a*": 0, "b*": 2, "C*": 2}, "sunlight_absorbed_by_an_opaque_piece_percent": 20, "daylight_through_a_10_nm_film_percent": 13, "width_of_hyperbolic_range_eV": 0.0, "absorption_of_a_small_sphere_in_water_um2_per_um3": {"400 to 700 nm": 8.0, "700 to 1350 nm": 1.8}, "mean_interband_ε2_from_800_to_2500_nm": 86}, "structure": {"cell": {"a": 2.684, "c": 11.266}, "sites": [["Ni", "1a", 0, 0, 0], ["Rh", "2g", 0, 0, 0.3225], ["Rh", "2h", 0.5, 0.5, 0.1572], ["Pd", "1d", 0.5, 0.5, 0.5]], "relaxed_in": "r²SCAN", "starting_structure": "a calculated one from the Alexandria database"}, "ground_state": {"method": "r²SCAN", "program": "dft", "energy_above_hull_meV_per_atom": 71, "magnetic_order": "ferromagnetic", "kind_of_order_is_decided_in_this_method": false}, "notes_on_the_results": {"notes": ["The free electrons' plasma energy is 6.52 eV (6.9 across c and 5.7 along c). The plasmon is given for light polarised across c, where the crystal conducts best. With the transitions between bands, the lowest plasmon lies at 8.58 eV, where that polarisation's ε₁ rises through zero and ε₂, with the free electrons' part, is 1.5.", "For light polarised across c, the ε₂ of the transitions between bands is already over 1 at 0.3 eV, the lowest energy that is looked at, so no onset is given. A clear window, in which it stays under 1 just above the plasmon, is looked for only where the plasmon lies under 5 eV.", "The absorption of a small sphere of it in water has no strong, clear peak between 0.5 and 5 eV, but rises to 109 μm² per μm³ by 5 eV. The sphere's plasmon needs ε₁ near −3.5 and a small ε₂.", "The remaining notes are on the crystal's structure and ground state.", "The magnetic order is undecided, since the lowest states are too close to rank with confidence."]}, "run_times": {"this_property": ["r²SCAN single point with independent-particle optics (6 atoms, 1,296 k-points, 324-point k-mesh for the optics, 112 bands, k·p interpolation between the k-points, spin-polarised): 1.8 min on 4 vCPUs (AMD EPYC)."]}}